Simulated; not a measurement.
{"title": "AlCl₃(g) → AlCl₂* + Cl*, at two bonded surface atoms (bare In and bare N) on InN(11-20)", "sort": "dissociative adsorption", "process": "epitaxy on InN from the vapour, or its doping, pretreatment or contamination", "equation": "AlCl₃(g) → AlCl₂* + Cl*", "surface": "InN(11-20): the unreconstructed a-plane. It is clean. The site is two bonded surface atoms (In and N), which are bare. In the equation, * marks a group on the surface.", "molecules": ["aluminium trichloride"], "series": [{"series": "dissociative adsorption, as the crystal changes (reaction: AlCl₃(g) → AlCl₂* + Cl*; face: (11-20); cover of the other sites: none; site: two bonded surface atoms)", "what_changes": "the crystal", "here": "InN, at two bonded surface atoms (bare In and bare N)"}, {"series": "dissociative adsorption, as the reaction changes (crystal: InN; face: (11-20); cover of the other sites: none; at two bonded surface atoms (bare In and bare N))", "what_changes": "the reaction", "here": "AlCl₃(g) → AlCl₂* + Cl*"}, {"series": "dissociative adsorption, as the face changes (reaction: AlCl₃(g) → AlCl₂* + Cl*; crystal: InN; cover of the other sites: none)", "what_changes": "the face", "here": "(11-20), at two bonded surface atoms (bare In and bare N)"}], "method": {"slab": "The slab has 5 atomic layers, and was built at the bulk's r²SCAN+rVV10 lattice constants. Its lowest layer is held, as is the underside's ending of H. The top's reconstruction and cover were chosen, and weren't tested against others. For this record DFT relaxed all but the 32 held atoms of the slab's 96 (In₄₀N₄₀H₁₆), in a periodic cell of 12.25 by 11.41 Å at 90° (1.40 nm²) that is 25 Å high.", "dft": "Plane-wave PAW DFT in our DFT code, with a cutoff of 510 eV (around which the plane waves fade out), a 2×2 mesh of k-points shifted from Γ by 0.5 and 0.5 of a step, Gaussian smearing of 0.02 eV and a dipole correction. Each gas is one molecule in a box, at the same cutoff. Structures were converged on r²SCAN+rVV10's own forces, to 0.03 eV/Å unless a doubt says otherwise, by our optimiser, in which a learned potential only chooses the next point. Each energy is then a single point with a search for lower electronic states, magnetic ones included. The values in HSE06-D3(BJ), rev-vdW-DF2 and RPBE are such single points on r²SCAN+rVV10's structures, and not those methods' own minima or saddles. RPBE has no dispersion term, so can put a state that dispersion binds, as it does a large adsorbed molecule, far too high.", "search": "Paths were searched with the potential PET-MAD (PET-MAD-S 1.6, learned from r²SCAN without spin), with D3(BJ) added. From 2 choices of reacting atoms it relaxed 132 poses with the bonds half made, tried to climb from 19 of them to saddles, and drove the bonds from 10 other starts, and found 15 paths, repeats included. The choices were of these sorts: AlCl₂ goes to the In atom and Cl to the N atom; AlCl₂ goes to the N atom and Cl to the In atom. 2 of the lowest paths were then tried in DFT. The record gives one that runs downhill from the gas if there is one, and otherwise the lowest, preferring those without side reactions. Each saddle has a negative curvature in DFT, and was followed down on both sides. A lower path, or another reaction altogether, may exist. Any barrier between the gas and the path's start wasn't searched for in DFT.", "zero_point_terms": "They are harmonic, from the vibrations of 10 atoms at and around the reacting bonds, with all the others held. Each is for r²SCAN+rVV10's own states, and needn't suit a method whose value is between others.", "warnings": "The optimiser's points go through the program's interface for dynamics, which can warn of a trajectory's energy whenever the search jumps to an unrelated structure. A real change of electronic state at a given structure shows against its single point, and is then listed as a doubt."}, "known_errors": ["This sort of step missed our check against measurements. Against 3 measured activation energies of hydrides' and HCl's sticking on Si(001) and Ge(001), with zero-point terms added and the lowest of our mechanisms for each, r²SCAN+rVV10 was off by 0.33 eV on average (98% of their mean size), and too low in each. On the same structures the error was 0.26 eV (77%) in HSE06-D3(BJ), 0.21 eV (62%) in rev-vdW-DF2, 0.19 eV (57%) in RPBE. An apparent activation energy of sticking is only a rough measure of the saddle's energy from the gas.", "In 94 random steps of this kind, a second search with two to four times the tries found a path more than 0.1 eV lower, or one with no barrier, in 6, where barriers averaged 1.0 eV. Six slower ones hadn't ended, and neither search can find a mechanism that wasn't among its routes.", "On our structures, mostly of non-metals, VASP's single points repeated 133 of r²SCAN+rVV10's barriers to 0.008 eV on average (1% of their mean size), and 159 reaction energies to 0.012 eV (1%). A finer k-mesh moved such values by under 0.01 eV on average (under 1%), and by 0.17 eV at most.", "Energies are electronic ones, extrapolated to no smearing, with no zero-point, thermal or entropy terms and no spin–orbit coupling. They hold for this slab and coverage, and the slab's size wasn't varied for this case."], "doubts": ["Some of these results are doubtful; see the notes after them."], "reacting_bonds": {"site_and_mechanism": "AlCl₂ goes to the In atom and Cl to the N atom", "bonds_to_form": ["Al97–In10", "Cl98–N7"], "bonds_to_break": ["Al97–Cl98"]}, "outcome": "One saddle was found on the path.", "values": [{"quantity": "barrier"}, {"quantity": "saddle's energy from the gas"}, {"quantity": "reverse barrier"}, {"quantity": "adsorption energy", "definition": "The energy of the path's start less that of the reactants apart. It's negative where the gas binds, before it reacts. Only places near the reacting sites were searched.", "eV": {"r²SCAN+rVV10": -3.91, "HSE06-D3(BJ)": -4.12, "rev-vdW-DF2": -3.4, "RPBE": -2.35}, "agreement": "The slab's 3 methods with dispersion agree on the sign, and span 0.72 eV, or 18% of r²SCAN+rVV10's value. RPBE, without dispersion, has the same sign as r²SCAN+rVV10.", "zero_point_term_to_add_eV": {"r²SCAN+rVV10": 0.04}}, {"quantity": "reaction energy", "definition": "The energy of the path's end less that of the reactants apart. It's negative where the step releases energy. The product is the minimum in which this path ends, and may not be the lowest.", "eV": {"r²SCAN+rVV10": -0.96, "HSE06-D3(BJ)": -1.19, "rev-vdW-DF2": -0.8, "RPBE": 0.28}, "agreement": "The slab's 3 methods with dispersion agree on the sign, and span 0.39 eV, or 41% of r²SCAN+rVV10's value. RPBE, without dispersion, has the opposite sign to r²SCAN+rVV10.", "zero_point_term_to_add_eV": {"r²SCAN+rVV10": 0.01}}, {"quantity": "reaction energy to the lowest product found", "definition": "The same equation's energy, to the lowest product of a separate search over sites and conformers, which was built by rule and relaxed by DFT. No path to that product was calculated. This case's series take this value. Its route or site, before it relaxed: AlCl₂ goes to the N atom and Cl to the In atom. In it N7 is bonded to Al97, In5 and In25; In10 is bonded to N12, N24 and Cl98; Al97 is bonded to N7, N3, Cl100 and Cl99; Cl98 is bonded to In10. It's also held by In5–Cl99 and In9–Cl100.", "eV": {"r²SCAN+rVV10": -2.75, "HSE06-D3(BJ)": -2.95, "rev-vdW-DF2": -2.34, "RPBE": -1.28}, "agreement": "The slab's 3 methods with dispersion agree on the sign, and span 0.61 eV, or 22% of r²SCAN+rVV10's value. RPBE, without dispersion, has the same sign as r²SCAN+rVV10."}], "states": {"about": "All of these are r²SCAN+rVV10's, unless a key names another method. An atom's number is its place in the cell, and a bonded neighbour is any atom within about 1.3 times the sum of the covalent radii, which at a saddle can be a mere contact. Energies count from the surface before the step, with any arriving gas far away. An imaginary wavenumber is from DFT's curvature along a direction that the optimiser's model gave, so its size is a lower limit. Atoms' moments are Hirshfeld's. A slab's gap and edges are those of the whole thin slab at its k-points, surface states and underside included, so they aren't the material's own. Those points omit Γ, so they can overstate even the slab's gap, and serve only to compare states. Where a molecule has no bound empty level, its LUMO is a state of its box. The dipole is the whole cell's, and is positive where its positive end is on top.", "in_order": [{"state": "the surface before the step", "is": "a minimum", "bonded_neighbours_Å": {"N7": "In5 2.06, In10 2.08, In25 2.14", "In10": "N12 2.06, N7 2.08, N24 2.14"}, "bader_charges_e": {"N7": -1.43, "In10": 1.43}, "gap_eV": {"r²SCAN+rVV10": 1.49, "HSE06-D3(BJ)": 2.12}, "band_edges_from_the_vacuum_eV": {"r²SCAN+rVV10": {"highest_filled": -5.57, "lowest_empty": -4.07}, "HSE06-D3(BJ)": {"highest_filled": -5.9, "lowest_empty": -3.78}}, "dipole_e_Å": 0.39}, {"state": "the arriving gas", "is": "a molecule of AlCl₃", "lengths_Å": {"Al97–Cl98": 2.07}, "bonded_neighbours_Å": {"Al97": "Cl99 2.07, Cl100 2.07, Cl98 2.07", "Cl98": "Al97 2.07"}, "bader_charges_e": {"Al97": 2.44, "Cl98": -0.81}, "homo_lumo_gap_eV": {"r²SCAN+rVV10": 6.51, "HSE06-D3(BJ)": 7.14}}, {"state": "the path's start", "is": "a minimum", "energy_eV": -3.91, "lengths_Å": {"Al97–In10": 3.26, "Cl98–N7": 4.23, "Al97–Cl98": 2.12}, "bonded_neighbours_Å": {"N7": "In10 2.06, In5 2.08, In25 2.14", "In10": "N7 2.06, N24 2.11, N12 2.14", "Al97": "N12 1.83, Cl98 2.12, Cl100 2.20, Cl99 2.20", "Cl98": "Al97 2.12"}, "bader_charges_e": {"N7": -1.42, "In10": 1.47, "Al97": 2.48, "Cl98": -0.83, "sum over the atoms from the gas": 0.09}, "gap_eV": {"r²SCAN+rVV10": 1.42, "HSE06-D3(BJ)": 2.07}, "dipole_e_Å": 0.01, "other_bonds_since_the_reactants": "In2–Cl99, N12–Al97 and In14–Cl100 formed"}, {"state": "the saddle", "is": "a saddle", "energy_eV": -0.5, "lengths_Å": {"Al97–In10": 3.27, "Cl98–N7": 1.94, "Al97–Cl98": 4.62}, "angles_deg": {"Cl98–Al97–In10": 47, "Al97–Cl98–N7": 82}, "imaginary_wavenumber_per_cm": 547, "bonded_neighbours_Å": {"N7": "Cl98 1.94, In5 2.19, In25 2.22, In10 2.25", "In10": "N24 2.17, N7 2.25, N12 2.28", "Al97": "N12 1.77, Cl100 2.12, Cl99 2.13", "Cl98": "N7 1.94, In13 2.91"}, "bader_charges_e": {"N7": -1.04, "In10": 1.04, "Al97": 2.41, "Cl98": -0.26, "sum over the atoms from the gas": 0.53}, "moments_muB": {"cell": 0.0, "In10": -0.29, "Cl98": 0.11}, "gap_eV": {"r²SCAN+rVV10": 0.45, "HSE06-D3(BJ)": 0.71}, "dipole_e_Å": 0.52, "other_bonds_since_the_reactants": "In2–Cl99, N12–Al97, In13–Cl98 and In14–Cl100 formed"}, {"state": "the path's end", "is": "a minimum", "energy_eV": -0.96, "lengths_Å": {"Al97–In10": 2.61, "Cl98–N7": 1.78, "Al97–Cl98": 4.03}, "bonded_neighbours_Å": {"N7": "Cl98 1.78, In5 2.17, In25 2.21, In10 2.31", "In10": "N24 2.17, N7 2.31, N12 2.49", "Al97": "N12 1.81, Cl99 2.12, Cl100 2.20", "Cl98": "N7 1.78"}, "bader_charges_e": {"N7": -1.05, "In10": 0.63, "Al97": 2.34, "Cl98": -0.12, "sum over the atoms from the gas": 0.59}, "gap_eV": {"r²SCAN+rVV10": 0.99, "HSE06-D3(BJ)": 1.43}, "dipole_e_Å": 0.01, "other_bonds_since_the_reactants": "N12–Al97 and In14–Cl100 formed, and In10–N12 parted"}]}, "structures": {"about": "Positions in Å of the reacting groups and the atoms that hold them, with the vacuum along +z. The slab is periodic in its plane, so two bonded atoms may be printed a cell apart. The minima and saddles are r²SCAN+rVV10's.", "the path's start": "In2 7.03 11.58 14.45; In5 5.27 3.01 14.33; N7 5.05 5.07 14.54; In10 6.96 5.80 14.34; N12 7.19 7.92 14.55; In13 5.21 8.76 14.32; In14 11.37 8.70 14.45; N24 8.17 5.07 12.77; In25 4.05 5.73 12.76; Al97 7.89 8.31 16.20; Cl98 6.71 7.36 17.68; Cl99 8.08 10.46 16.58; Cl100 9.95 7.58 16.41"}, "notes_on_the_results": {"doubts": ["Another proposed path, which might be lower, came to nothing in DFT. The path has a hump, at which no saddle was found.", "In the lowest product the surface's own N7–In10 parted too. The equation doesn't show that, and its energy includes it."]}, "run_times": ["relaxations with the learned potential PET-MAD and D3(BJ) (96 atoms): 22 s on 8 vCPUs (Intel Xeon).", "search for the step's paths with the learned potential PET-MAD and D3(BJ) (100 atoms): 2,681 s on 16 vCPUs (AMD EPYC).", "r²SCAN+rVV10 relaxation in our DFT code, with the learned potential PET-MAD choosing the steps, 6 runs (96 to 100 atoms): 53 to 334 s each on 16 vCPUs (AMD EPYC, AMD EPYC 9755).", "r²SCAN+rVV10 single point in our DFT code, with a search for lower electronic states, 12 runs (96 to 100 atoms): 107 to 560 s each on 16 vCPUs (AMD EPYC, AMD EPYC 9755, Intel Xeon).", "r²SCAN+rVV10 relaxation of a molecule in our DFT code, with the learned potential PET-MAD choosing the steps (4 atoms): 15 s on 8 vCPUs (AMD EPYC).", "r²SCAN+rVV10 single point of a molecule in our DFT code, with a search for lower electronic states (4 atoms): 17 s on 8 vCPUs (AMD EPYC).", "r²SCAN+rVV10 search for saddles and their ends in our DFT code, with the learned potential PET-MAD choosing the steps, 2 runs (100 atoms): 1,224 to 43,405 s each on 16 vCPUs (AMD EPYC, Intel Xeon).", "search for the lowest product with the learned potential PET-MAD and D3(BJ) (100 atoms): 192 s on 16 vCPUs (Intel Xeon).", "rev-vdW-DF2 single point in our DFT code, with a search for lower electronic states, 2 runs (96 to 100 atoms): 205 to 217 s each on 16 vCPUs (AMD EPYC 9755, Intel Xeon).", "RPBE single point in our DFT code, with a search for lower electronic states, 2 runs (96 to 100 atoms): 72 to 219 s each on 16 vCPUs (AMD EPYC, AMD EPYC 9755).", "HSE06-D3(BJ) single point in our DFT code, with a search for lower electronic states, 2 runs (96 to 100 atoms): 626 to 1,167 s each on 16 vCPUs (AMD EPYC, AMD EPYC 9755).", "rev-vdW-DF2 single point of a molecule in our DFT code, with a search for lower electronic states (4 atoms): 14 s on 8 vCPUs (AMD EPYC).", "RPBE single point of a molecule in our DFT code, with a search for lower electronic states (4 atoms): 5 s on 8 vCPUs (AMD EPYC).", "HSE06-D3(BJ) single point of a molecule in our DFT code, with a search for lower electronic states (4 atoms): 14 s on 8 vCPUs (AMD EPYC).", "rev-vdW-DF2 single points on 3 structures in our DFT code, with a search for lower electronic states (100 atoms): 1,566 s on 16 vCPUs (Intel Xeon).", "RPBE single points on 3 structures in our DFT code, with a search for lower electronic states (100 atoms): 725 s on 16 vCPUs (Intel Xeon).", "HSE06-D3(BJ) single points on 3 structures in our DFT code, with a search for lower electronic states (100 atoms): 95 s on one H100.", "r²SCAN+rVV10 force constants by finite differences in our DFT code, 4 runs (96 to 100 atoms): 477 to 9,183 s each on 16 vCPUs (AMD EPYC, Intel Xeon).", "r²SCAN+rVV10 force constants by finite differences in our DFT code (4 atoms): 72 s on 8 vCPUs (AMD EPYC)."]}